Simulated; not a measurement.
{"formula": "NbAl3", "space_group": "I4/mmm", "property": "relaxed structure and formation energy", "method": {"name": "r²SCAN", "program": "dft", "known_error": "On alloys and other crystals with few anions or none in our tests, it missed measured formation enthalpies by 0.05 eV per atom and volumes by 1.5% on average."}, "notes": ["A learned potential took the relaxation's first steps, and DFT finished it. No distortion of lower symmetry was looked for, except any that an order of spins or orbitals brings, so the crystal may be unstable against one.", "The hull is built from a list of measured and predicted phases of these elements, in the same method. Most of those were relaxed by a learned potential and then loosely by DFT, which in a few left the potential's cell as it was.", "In our tests the cohesive energies of 22 transition metals missed by 0.4 eV per atom on average, and a compound carries its elements' errors in proportion.", "The states at the Fermi level are averaged over about 0.1 eV.", "A label such as Al1 counts that element's sites, in the structure's order.", "The formation energy is relative to bcc Nb and fcc Al.", "Our list of phases has no other structure of this formula, so none was compared."], "structure": {"cell": {"a": 3.834, "c": 8.577}, "sites": [["Nb", "2a", 0, 0, 0], ["Al", "2b", 0, 0, 0.5], ["Al", "4d", 0, 0.5, 0.25]], "relaxed_in": "r²SCAN", "before_relaxation": {"source": "a calculated one from the Materials Project", "space_group": "I4/mmm", "cell": {"a": 3.834, "c": 8.585}, "sites": [["Nb", "2a", 0, 0, 0], ["Al", "2b", 0, 0, 0.5], ["Al", "4d", 0, 0.5, 0.25]]}}, "values": {"formation_energy_eV_per_atom": -0.481, "energy_above_hull_meV_per_atom": 0, "cohesive_energy_eV_per_atom": 4.78, "band_gap_eV": 0.0, "states_at_fermi_level_per_eV_per_atom": 0.13, "unenhanced_sommerfeld_coefficient_mJ_per_K2_per_mol_of_atoms": 0.31, "density_g_per_cm3": 4.58, "volume_Å3_per_atom": 15.76, "magnetic_order": "none", "dimensions_of_bonding": 3, "is_polar": false, "nearest_neighbours_Å": {"Al–Al": 2.71, "Nb–Al": 2.71}, "neighbours": {"Nb": "12 Al (4 at 2.71 and 8 at 2.88 Å) [cuboctahedron]", "Al1": "4 Nb at 2.71 Å and 8 Al at 2.88 Å [cuboctahedron]", "Al2": "8 Al (4 at 2.71 and 4 at 2.88 Å) and 4 Nb at 2.88 Å [cuboctahedron]"}, "shortest_distances_of_other_pairs_Å": {"Nb–Nb": 3.83}, "lowest_mixture_of_other_formulas": [{"formula": "Nb5Al13", "space_group": "Cmmm", "share_of_atoms": 0.9, "formation_energy_eV_per_atom": -0.447, "structure_is_by_analogy": true}, {"formula": "Al", "share_of_atoms": 0.1}], "energy_above_that_mixture_meV_per_atom": -79}, "measured": ["The measured hardness is about 4.9 GPa, a Vickers hardness, under 0.49 N, at room temperature, by microindentation, on an arc-melted polycrystal (Stoloff, Rensselaer Polytechnic Institute Report N00014-88-K-0275-1, 1989).", "Measured on NbAl3 (phase not stated): band gap 0 eV (metallic, no gap).", "Measured on Al3Nb (tI8 (Al3Ti type), I4/mmm): band gap 0 eV (a metal, no gap).", "Measured on Al3Nb (DO22, I4/mmm): density 4.5 g/cm³ (approximate)."], "notes_on_the_results": {"notes": ["The relaxed crystal is itself among the listed phases, one from the Materials Project, and the Materials Project or the COD lists a sample in its space group.", "No moments survive from a start with parallel spins.", "It has no gap, as the valence and conduction bands overlap, by at least 0.31 eV."]}, "run_times": {"relaxation_and_ground_state": ["r²SCAN single point, 3 runs (4 atoms): from 2 s (512 k-points, light settings) to 4 s (512 k-points, spin-polarised, light settings) on 4 vCPUs, summing to 10 s.", "r²SCAN relaxation (4 atoms, 600 k-points, 4 steps): 6 s on 4 vCPUs (AMD EPYC).", "r²SCAN relaxation (4 atoms, 3,456 k-points, 4 steps): 14 s on 16 vCPUs (AMD EPYC).", "r²SCAN single point with band energies, 3 runs (4 atoms, 800 k-points): from 2 s (bands at 20 k-points) to 4 s (bands at 278 k-points) on 4 vCPUs (AMD EPYC), summing to 9 s.", "r²SCAN single point with band energies (4 atoms, 800 k-points, bands at 969 k-points): 6 s on 16 vCPUs (AMD EPYC).", "Together these used 7.0 vCPU-minutes."]}}